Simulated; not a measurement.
{"material": "amorphous SiO₂/largely crystalline HfO₂ with an oxide layer of 50% Ga and 50% Tc", "family": "dipole layers between amorphous silica and largely crystalline hafnia", "design": {"dopant": "Ga", "codopant": "Tc", "share": 50}, "added_cations_1e14_per_cm2": {"Ga": 3.63, "Tc": 3.63}, "method": "Learned potentials made this structure. NEP89 quenched the two films, and PET-MAD relaxed them, and then, with every mass set to 25 u, melted the middle of the stack at 5000 K, held it at 3200 K for 4.5 ps, cooled it to 1400 K in 9 ps and then to 100 K, and relaxed it. r²SCAN at 500 eV (PAW, Γ point, dipole correction) then relaxed it for up to 12 steps, towards 0.12 eV/Å. Atoms tagged 0 stayed where the potentials put them, and those tagged 2 moved as one body. The undoped stacks' and crystalline oxides' values were calculated beforehand in the DFT code, with the same PAW files. A threshold shift is the vacuum step of a blank, which is the same stack with a layer of HfO₂, less this stack's. In trials with Tc alone, no chain of bonds joined the silica to the hafnia in 8 of 11 cells. The shift of such a cell is that of two separate faces with the oxide between them, and not of a bonded gate stack.", "check_against_measurements": "This method missed its check: for six elements, differences between mean shifts were 0.32 V off, where 0.25 was allowed and predicting no change gives 0.44. That supports a large change's direction, and not its size. The other quantities are unchecked. No measured shift was compared for Ga. No measured shift was compared for Tc.", "limits": "There is no silicon channel, gate metal or fixed charge, and the layer was put at the interface by hand. The potentials have no explicit long-range electrostatics. PET-MAD's energies favour large dipoles more than r²SCAN's do, so it probably exaggerates differences between layers. The slab's free faces can set its gap. The melt's height is fixed by an assumed volume for each oxide, which the added thickness mostly repeats.", "note": "This is one small glass. Its step scatters from glass to glass by 0.6 to 1.2 V, depending on the layer, so only the mean of many is a prediction. A state's shares are as the DFT code divides it among the atoms, and another division would give other shares.", "zero_of_the_shifts": "The blank only adds HfO₂ to HfO₂, which should shift nothing, yet its vacuum step lies 0.26 ± 0.05 V from that of the stack with no layer, for an unknown cause. So the zero of these shifts is unsure by about that much, and those from the blank were mostly more negative than the measured ones. This layer's mean shift is negative from the blank and positive from the stack with no layer, so the calculation doesn't show which way it moves a threshold.", "threshold_shift_of_all_cells_V": {"mean": -0.066, "standard_error": 0.079, "cells": 108, "mean_from_the_stack_with_no_layer": 0.228}, "r2SCAN": {"vacuum_step_hafnia_less_silica_eV": -2.793, "slab_gap_eV": 0.513, "highest_filled_state_shares": {"O": 0.95, "Si": 0.05, "Hf": 0.0, "Ga": 0.0, "Tc": 0.0}, "lowest_empty_state_shares": {"O": 0.46, "Si": 0.01, "Hf": 0.02, "Ga": 0.01, "Tc": 0.51}, "threshold_shift_V": 1.205, "largest_force_left_eV_per_angstrom": 0.26, "dopants": {"Ga": {"effective_coordination_number": 4.1, "oxygen_bond_angstrom": 1.853, "share_of_its_oxygens_on_Si": 0.21, "share_of_its_oxygens_on_Hf": 0.57}, "Tc": {"effective_coordination_number": 4.1, "oxygen_bond_angstrom": 1.743, "share_of_its_oxygens_on_Si": 0.05, "share_of_its_oxygens_on_Hf": 0.37}}, "Si_O_Si_bridges": 46, "oxygens_on_one_Si": 4, "O_O_bonds": 0}, "structure_from_the_learned_potentials": {"cell_angstrom": [10.5, 10.5, 30.0], "elements": "O Si O O Si O O O O O O O Si Si O O Si Si O O Si O O O O O O Si Si O Si Si O Si Si Si O Si O O O Si Si O O O O O Si Si O O Si Si O O O O O O Si O O O O Si O O O O Si O O O O Hf O O Hf O O O O O O O Hf O O O O O O Hf O O O O Hf O O O Hf Hf O O Hf Hf O O O O O O O O Hf O Hf O Hf Hf O Hf O Hf O Hf O Hf Hf O Hf O O Hf O Hf Hf O O Hf O Hf Ga O Ga Tc O O O O O O Ga Ga O Tc O Tc O O O O O O O O O O Tc O", "tags": "1110101000100111000001001001111110110001010111110001001000010100101100101222221122111122212121221122121111222111111212221222212121112121222112111111111111111111111111111111", "positions_angstrom": [[4.628, 4.37, 10.077], [2.028, 7.662, 11.948], [0.343, 1.704, 10.895], [10.174, 3.996, 5.033], [7.213, 1.682, 11.379], [6.128, 1.006, 5.511], [6.476, 0.26, 11.51], [4.032, 7.667, 8.134], [0.287, 7.834, 7.349], [8.171, 8.088, 7.699], [6.616, 0.555, 20.805], [9.475, 1.37, 5.424], [5.433, 10.312, 6.405], [3.926, 3.259, 9.083], [9.784, 8.519, 9.67], [5.572, 1.804, 15.069], [9.619, 8.668, 8.099], [2.504, 10.096, 6.667], [2.319, 4.42, 5.412], [2.261, 8.677, 5.865], [0.765, 8.012, 5.805], [6.803, 7.021, 9.703], [1.303, 0.606, 6.294], [10.314, 9.224, 5.194], [8.313, 7.554, 11.682], [5.412, 8.695, 6.088], [7.575, 3.194, 5.335], [2.573, 4.622, 12.654], [5.201, 9.753, 11.476], [4.915, 1.926, 9.264], [6.781, 7.109, 11.32], [9.992, 0.982, 12.092], [10.419, 3.977, 9.536], [4.936, 7.294, 6.83], [5.354, 4.3, 11.534], [1.04, 3.088, 10.361], [6.409, 2.52, 7.637], [6.594, 1.3, 8.699], [6.242, 6.45, 7.277], [2.408, 2.786, 9.534], [8.523, 5.543, 8.257], [9.641, 8.394, 11.278], [10.264, 0.127, 6.078], [7.71, 1.542, 9.783], [1.514, 3.905, 11.673], [2.59, 6.178, 12.27], [6.255, 5.642, 11.821], [5.754, 8.25, 11.847], [9.132, 2.937, 5.742], [0.816, 5.0, 5.665], [6.099, 10.469, 7.888], [2.558, 8.11, 10.437], [6.217, 2.586, 6.012], [9.75, 4.507, 8.131], [1.993, 4.24, 14.146], [9.269, 3.171, 7.346], [0.504, 5.069, 7.263], [4.152, 6.164, 5.954], [0.719, 6.55, 5.101], [4.596, 9.593, 9.967], [3.755, 4.588, 6.184], [4.123, 4.128, 12.595], [2.544, 9.824, 8.259], [3.454, 4.271, 7.748], [0.407, 7.577, 11.832], [7.463, 6.754, 8.27], [6.335, 3.003, 11.651], [8.565, 1.76, 12.236], [3.888, 0.28, 6.264], [4.923, 3.544, 5.686], [3.416, 8.775, 9.211], [9.679, 10.195, 7.541], [1.293, 10.027, 19.097], [2.685, 2.401, 22.947], [10.459, 2.392, 23.141], [4.089, 7.642, 23.437], [2.717, 0.644, 24.898], [7.969, 0.644, 24.898], [2.738, 2.208, 20.699], [2.542, 0.087, 15.322], [10.453, 5.889, 23.146], [7.963, 4.143, 24.912], [1.036, 5.528, 19.619], [3.318, 1.423, 18.925], [2.618, 8.279, 16.931], [3.788, 9.299, 19.298], [9.336, 4.139, 23.437], [2.713, 4.141, 24.907], [0.278, 0.637, 24.956], [3.446, 6.512, 19.046], [2.677, 5.886, 22.95], [7.573, 7.593, 14.229], [7.926, 5.887, 22.951], [7.678, 5.917, 20.868], [7.936, 2.403, 22.951], [10.46, 9.387, 23.138], [6.363, 9.172, 19.146], [3.89, 7.606, 21.326], [1.427, 2.392, 24.529], [7.966, 7.64, 24.902], [0.176, 7.644, 18.168], [5.525, 7.647, 24.967], [1.914, 6.702, 17.718], [10.405, 0.867, 19.847], [5.795, 2.436, 19.567], [5.189, 9.57, 14.947], [4.089, 4.143, 23.436], [6.678, 2.395, 24.534], [5.206, 9.392, 23.145], [9.949, 4.228, 14.695], [9.078, 0.668, 21.351], [6.592, 4.202, 20.739], [1.368, 7.74, 20.862], [3.449, 4.136, 21.136], [9.129, 9.785, 19.224], [0.275, 7.64, 24.962], [10.011, 4.082, 19.245], [5.529, 0.643, 24.959], [9.341, 7.638, 23.434], [5.522, 4.143, 24.966], [5.106, 7.715, 19.673], [4.095, 0.645, 23.433], [2.714, 7.64, 24.904], [6.673, 5.892, 24.537], [5.21, 2.396, 23.144], [7.583, 2.334, 20.873], [5.202, 5.895, 23.151], [2.441, 9.518, 20.828], [2.684, 9.39, 22.949], [2.606, 5.987, 20.848], [7.744, 9.388, 20.724], [7.885, 5.655, 16.13], [1.426, 9.387, 24.529], [9.108, 7.659, 21.242], [7.936, 9.39, 22.95], [5.228, 0.479, 19.022], [0.272, 4.139, 24.963], [9.346, 0.639, 23.432], [6.676, 9.392, 24.531], [3.9, 0.595, 21.31], [1.182, 2.368, 15.88], [1.422, 5.887, 24.533], [6.58, 7.641, 21.105], [2.585, 10.167, 17.425], [3.535, 9.7, 14.01], [6.626, 0.9, 17.516], [9.749, 9.17, 17.592], [8.467, 7.134, 15.57], [10.458, 4.18, 17.277], [9.659, 9.923, 11.802], [6.106, 5.96, 19.209], [0.952, 2.708, 19.748], [7.641, 0.072, 15.238], [4.53, 10.448, 17.158], [10.333, 7.15, 19.934], [0.805, 0.62, 15.085], [0.339, 10.352, 16.703], [5.793, 4.134, 18.837], [4.242, 4.139, 18.204], [0.822, 4.056, 15.61], [9.108, 4.145, 21.273], [6.871, 3.876, 17.603], [10.129, 7.002, 15.208], [4.152, 10.406, 12.478], [0.258, 1.092, 13.497], [8.949, 5.872, 19.329], [1.924, 5.373, 16.311], [2.374, 8.54, 13.243], [8.891, 2.335, 19.314], [1.33, 0.702, 21.279], [6.086, 0.397, 15.815], [8.259, 8.403, 16.844]]}, "structure_after_r2SCAN": {"cell_angstrom": [10.5, 10.5, 30.0], "elements": "O Si O O Si O O O O O O O Si Si O O Si Si O O Si O O O O O O Si Si O Si Si O Si Si Si O Si O O O Si Si O O O O O Si Si O O Si Si O O O O O O Si O O O O Si O O O O Si O O O O Hf O O Hf O O O O O O O Hf O O O O O O Hf O O O O Hf O O O Hf Hf O O Hf Hf O O O O O O O O Hf O Hf O Hf Hf O Hf O Hf O Hf O Hf Hf O Hf O O Hf O Hf Hf O O Hf O Hf Ga O Ga Tc O O O O O O Ga Ga O Tc O Tc O O O O O O O O O O Tc O", "tags": "1110101000100111000001001001111110110001010111110001001000010100101100101222221122111122212121221122121111222111111212221222212121112121222112111111111111111111111111111111", "positions_angstrom": [[4.683, 4.383, 10.027], [2.038, 7.665, 11.908], [0.379, 1.697, 10.837], [10.174, 3.996, 5.033], [7.252, 1.685, 11.35], [6.128, 1.006, 5.511], [6.472, 0.292, 11.535], [4.032, 7.667, 8.134], [0.287, 7.834, 7.349], [8.171, 8.088, 7.699], [6.699, 0.605, 20.605], [9.475, 1.37, 5.424], [5.433, 10.312, 6.405], [3.96, 3.256, 9.056], [9.758, 8.549, 9.68], [5.377, 1.949, 15.022], [9.619, 8.668, 8.099], [2.504, 10.096, 6.667], [2.319, 4.42, 5.412], [2.261, 8.677, 5.865], [0.765, 8.012, 5.805], [6.843, 7.053, 9.714], [1.303, 0.606, 6.294], [10.314, 9.224, 5.194], [8.308, 7.626, 11.745], [5.412, 8.695, 6.088], [7.575, 3.194, 5.335], [2.658, 4.621, 12.518], [5.199, 9.787, 11.408], [4.952, 1.923, 9.289], [6.794, 7.158, 11.322], [10.043, 1.003, 12.049], [10.428, 3.975, 9.528], [4.936, 7.294, 6.83], [5.432, 4.322, 11.468], [1.069, 3.076, 10.292], [6.409, 2.52, 7.637], [6.594, 1.3, 8.699], [6.242, 6.45, 7.277], [2.448, 2.764, 9.5], [8.523, 5.543, 8.257], [9.662, 8.408, 11.284], [10.264, 0.127, 6.078], [7.735, 1.502, 9.766], [1.568, 3.922, 11.584], [2.628, 6.19, 12.263], [6.285, 5.676, 11.803], [5.738, 8.289, 11.821], [9.132, 2.937, 5.742], [0.816, 5.0, 5.665], [6.099, 10.469, 7.888], [2.595, 8.12, 10.427], [6.217, 2.586, 6.012], [9.75, 4.507, 8.131], [2.088, 4.122, 14.007], [9.269, 3.171, 7.346], [0.504, 5.069, 7.263], [4.152, 6.164, 5.954], [0.719, 6.55, 5.101], [4.639, 9.597, 9.899], [3.755, 4.588, 6.184], [4.193, 4.126, 12.521], [2.544, 9.824, 8.259], [3.454, 4.271, 7.748], [0.425, 7.544, 11.775], [7.463, 6.754, 8.27], [6.426, 3.042, 11.604], [8.606, 1.751, 12.202], [3.888, 0.28, 6.264], [4.923, 3.544, 5.686], [3.431, 8.784, 9.187], [9.679, 10.195, 7.541], [1.358, 10.042, 18.948], [2.751, 2.449, 22.761], [10.526, 2.44, 22.956], [4.155, 7.69, 23.252], [2.784, 0.692, 24.712], [8.035, 0.692, 24.713], [2.813, 2.255, 20.505], [2.572, 0.148, 15.218], [10.519, 5.937, 22.96], [8.029, 4.191, 24.727], [1.094, 5.581, 19.517], [3.38, 1.437, 18.735], [2.616, 8.288, 16.854], [3.868, 9.34, 19.152], [9.402, 4.187, 23.252], [2.779, 4.189, 24.722], [0.345, 0.685, 24.771], [3.505, 6.534, 18.861], [2.743, 5.934, 22.764], [7.017, 7.41, 14.275], [7.993, 5.935, 22.766], [7.741, 5.965, 20.686], [8.002, 2.451, 22.766], [10.526, 9.435, 22.953], [6.441, 9.203, 18.958], [3.972, 7.641, 21.145], [1.493, 2.44, 24.344], [8.032, 7.688, 24.717], [0.19, 7.653, 17.965], [5.591, 7.695, 24.781], [1.929, 6.665, 17.543], [10.487, 0.911, 19.65], [5.801, 2.498, 19.426], [5.218, 9.72, 14.733], [4.155, 4.191, 23.251], [6.744, 2.443, 24.348], [5.272, 9.44, 22.96], [10.062, 4.351, 14.627], [9.156, 0.731, 21.159], [6.672, 4.241, 20.575], [1.437, 7.798, 20.683], [3.535, 4.183, 20.95], [9.201, 9.804, 19.058], [0.341, 7.688, 24.776], [10.097, 4.139, 19.065], [5.595, 0.691, 24.774], [9.407, 7.686, 23.249], [5.588, 4.191, 24.78], [5.161, 7.756, 19.471], [4.161, 0.693, 23.248], [2.78, 7.688, 24.719], [6.739, 5.94, 24.352], [5.276, 2.444, 22.959], [7.67, 2.379, 20.684], [5.269, 5.943, 22.965], [2.506, 9.564, 20.647], [2.75, 9.438, 22.763], [2.688, 6.037, 20.668], [7.806, 9.426, 20.53], [8.157, 5.77, 16.158], [1.492, 9.435, 24.344], [9.177, 7.707, 21.07], [8.002, 9.438, 22.764], [5.305, 0.513, 18.837], [0.338, 4.187, 24.778], [9.412, 0.687, 23.246], [6.742, 9.44, 24.346], [3.968, 0.652, 21.132], [1.224, 2.447, 15.88], [1.488, 5.935, 24.348], [6.642, 7.681, 20.91], [2.648, 10.196, 17.274], [3.519, 9.758, 13.873], [6.615, 1.047, 17.358], [9.8, 9.202, 17.405], [8.317, 7.236, 15.329], [10.722, 4.453, 17.184], [9.754, 9.924, 11.848], [6.181, 5.987, 19.011], [1.032, 2.758, 19.563], [7.597, 0.385, 15.013], [4.609, 10.386, 16.998], [10.399, 7.217, 19.754], [0.843, 0.729, 15.013], [0.382, 10.45, 16.621], [5.854, 4.169, 18.668], [4.335, 4.178, 17.965], [0.979, 4.13, 15.455], [9.181, 4.18, 21.098], [6.981, 3.896, 17.481], [9.8, 7.264, 14.52], [4.075, 10.449, 12.324], [0.333, 1.227, 13.433], [9.016, 5.917, 19.172], [2.05, 5.579, 15.936], [2.362, 8.547, 13.211], [8.968, 2.396, 19.117], [1.397, 0.759, 21.094], [6.043, 0.547, 15.643], [8.317, 8.602, 16.526]]}, "run_times": ["melt and quench of 2 cells with the learned potential PET-MAD, 64 runs (172 atoms): 3,094 to 6,171 s each on 4 vCPUs (AMD EPYC, Intel Xeon).", "r²SCAN relaxation, 128 runs (172 atoms): 133 to 1,219 s each on 16 vCPUs (AMD EPYC, Intel Xeon).", "HSE06 single point, 4 runs (172 atoms): 680 to 1,584 s each on 16 vCPUs (AMD EPYC, Intel Xeon)."]}